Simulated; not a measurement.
{"property": "adsorption energy", "adsorbate": "WF6", "adsorbate_name": "tungsten hexafluoride", "adsorbate_formula": "F6W", "surface": "Ru(0001), with a full layer of H in fcc hollows", "series": ["Adsorption of compounds of W on Ru(0001), with a full layer of H in fcc hollows, changing the ligands", "Adsorption of the compounds MF6 on Ru(0001), with a full layer of H in fcc hollows, changing the central atom M", "Adsorption of WF6 on Ru(0001), changing how the surface is ended"], "definition": "The energy of the slab with one adsorbate, less those of the relaxed clean slab and the free adsorbate, so that a negative one means binding. It has no zero-point, thermal or spin–orbit term.", "method": "Plane-wave PAW DFT, with a dipole correction and Gaussian smearing of 0.2 eV, extrapolated to none. r²SCAN+rVV10 relaxed the slabs at a cutoff of 570 eV with a shifted 2×2 mesh, and their energies are single points with a shifted 3×3 mesh. rev-vdW-DF2 and vdW-DF2 each relaxed the lowest structure and its references again, with no search of its own (so a looser form may be lower in it) and with the slab scaled to its own lattice, at 510 eV (570 for vdW-DF2). The free adsorbate is in a box, at Γ with 0.01 eV of smearing. The DFT code's cutoffs are the middle of a smooth edge, and its single points have its search for lower electronic states. The slab's runs have no spin, and that with the adsorbate was tested for a magnetic state.", "slab": "The slab was cut from the bulk crystal, with 4 atomic layers. The lowest 2 are held at the bulk's places. Its cell has 64 Ru and 16 H, and one adsorbate on one side, which is 0.99 per nm².", "search": "The learned potential PET-MAD with D3 and another learned potential proposed poses from 240 starts and 48 further moves. DFT took a few steps in 10 trials, and went on to relax 4. The search was for the whole molecule, and didn't look for its reactions, whose products may lie much lower. Starts were put in contact, so a barrier may lie between the gas and a structure here.", "known_errors": "This sort of face wasn't checked against measurements. On others r²SCAN+rVV10 mostly bound small adsorbates too strongly, with mean errors of 23% for atoms, radicals and CO on bare metals, 31% for other molecules there and 41% on bare conducting compounds. Against the RPA on its own structures, on Cu, Ru, Mo and TiN, r²SCAN+rVV10 bound molecules more strongly by 0.42 eV on average (44%, in 38 cases), and atoms and radicals by 0.45 eV (12%, in 17). rev-vdW-DF2 did so by 21% and 13%. In 70 random cases, two searches that were at least as thorough as this one differed by over 0.05 eV in five (by up to 1.2 eV, or about 50%), and in a sixth only one of them found a minimum with the molecule whole. So a lower structure is missed in a few per cent or more. In 25 cases, 1.3 to 2 times the area moved the energy by 0.02 eV on average (1%), and 0.19 at most. On ten metallic faces two more held layers moved CO's and O's energies by 0.06 eV on average (2%), and by 0.13 at most.", "adsorption_energy_eV": {"r²SCAN+rVV10": -0.37, "rev-vdW-DF2": -0.27, "vdW-DF2": -0.35}, "agreement": "The 3 functionals agree on the sign. They span 0.10 eV, or 27% of r²SCAN+rVV10's value.", "in_r²SCAN+rVV10": {"geometry": {"about": "A bond here is a distance within 0.4 Å of the sum of two covalent radii, or 0.3 Å with H.", "binding": "No atom of it is within bonding distance of the surface, and it has no ordinary hydrogen bond.", "pair_that_comes_nearest_to_a_bond_ang": {"adsorbate F to surface Ru": 3.38}, "height_of_its_lowest_F_over_the_outermost_Ru_ang": 3.38, "its_most_changed_bonds_free_and_adsorbed_ang": {"W–F": [[1.838, 1.849], [1.838, 1.849], [1.838, 1.849], [1.838, 1.84]]}, "largest_move_in_the_slab_but_for_H_ang": {"Ru": 0.0}, "shortest_distance_to_its_periodic_images_ang": 8.18}, "parts_of_the_energy_eV": {"straining_the_slab": 0.0, "straining_the_adsorbate": 0.01, "joining_the_two_in_those_shapes": -0.38}, "rVV10's_term_within_the_whole_eV": -0.27, "bader_charges_e": {"net_on_the_adsorbate's_atoms": -0.15}, "dipole_of_the_free_adsorbate_debye": 0.0, "work_function_clean_and_covered_eV": [5.08, 5.42], "d_band_centre_of_the_clean_site_from_the_fermi_level_eV": {"Ru": -1.82}, "structure": {"about": "In Å, from the slab's nearest atom, with z along the outward normal.", "cell_ang": [[10.788, 0.0, 0.0], [-5.394, 9.343, 0.0], [0.0, 0.0, 28.0]], "adsorbate": ["W -1.34 -0.76 3.44", "F -0.03 -1.51 2.37", "F -2.66 -0.01 4.49", "F -1.35 0.73 2.35", "F -0.04 0.01 4.49", "F -2.64 -1.53 2.37", "F -1.33 -2.26 4.51"], "nearest_atoms_of_the_slab": ["H 0.00 0.00 0.00", "H -1.36 -2.35 0.00", "H -2.72 0.00 0.00", "H -1.36 2.34 0.00", "H 1.35 -2.35 0.00", "H -4.06 -2.35 0.00", "Ru -1.36 0.78 -1.03", "Ru -2.71 -1.56 -1.03", "Ru -0.01 -1.56 -1.03", "H 2.69 -0.01 0.01"]}}, "as_the_other_functionals_relaxed_it": {"rev-vdW-DF2": {"lattice_longer_by_percent": 0.5, "distance_from_its_F_to_Ru_ang": 3.5}, "vdW-DF2": {"lattice_longer_by_percent": 3.6, "distance_from_its_F_to_Ru_ang": 3.49}}, "orbital_levels_from_the_vacuum_eV": {"about": "An empty level within 1.2 eV of the vacuum is left out.", "r²SCAN+rVV10": {"free_adsorbate": {"highest_filled": -11.17, "lowest_empty": -5.23}}}, "runs_below": "They are those on the slab with its adsorbate, and any that ran out of memory. The references' had like inputs, and are left out with their warnings. The first steps were stopped after six on purpose, which the DFT code can call a failure.", "run_times": ["relaxations with a learned potential, and not DFT (87 atoms): 25 s on one shared H100.", "search for poses with the learned potential PET-MAD-S 1.6.0 and D3 (87 atoms): 784 s on 16 vCPUs (Intel Xeon).", "r²SCAN+rVV10 first steps from several poses in the DFT code, 3 runs (87 atoms): 725 to 1,059 s each on 8 vCPUs (AMD EPYC, Intel Xeon).", "r²SCAN+rVV10 relaxation, 2 runs (87 atoms): 507 to 670 s each on 8 vCPUs (AMD EPYC, Intel Xeon).", "r²SCAN+rVV10 single point (87 atoms): 901 s on 16 vCPUs (AMD EPYC).", "r²SCAN+rVV10 single point (87 atoms): 415 s on 8 vCPUs (AMD EPYC).", "rev-vdW-DF2 relaxation (87 atoms): 485 s on 8 vCPUs (Intel Xeon).", "rev-vdW-DF2 single point (87 atoms): 119 s on 8 vCPUs (AMD EPYC).", "vdW-DF2 relaxation (87 atoms): 381 s on 8 vCPUs (Intel Xeon).", "vdW-DF2 single point (87 atoms): 135 s on 8 vCPUs (AMD EPYC)."]}